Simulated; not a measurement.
{"material": "amorphous Ti₀.₆Zr₀.₄O₂ on GaN", "family": "amorphous insulators on GaN and silicon carbide", "design": {"channel": "GaN", "host": "Ti", "guest": "Zr", "share": 0.4, "nitrogen": 0}, "what": "one cell of amorphous Ti₀.₆Zr₀.₄O₂", "formula": "Ti21Zr14O70", "method": "Quenched from the melt with the learned potential PET-MAD, which also gave the vibrations, and relaxed with its cell in r²SCAN (our DFT code). The gap with vibrations is from one snapshot, so its difference from the gap at rest is noisy. A gap is at Γ. It passes over one filled level for every 20 anions, and up to as many empty ones that are spread over fewer than ten atoms. The optical permittivity is from r²SCAN in VASP.", "check_against_measurements": {"summary": "Barriers for holes were compared with 18 photoemission values from three groups, mostly of simple oxides on GaN. A change of insulator within one group's values was 0.63 eV off, against 1.03 eV for predicting no change, but among the metal oxides alone it was hardly better than predicting no change. Barriers for electrons failed the same check (1.6 eV off, no better than no change), and oxynitrides, the interface's own dipole and the other properties are unchecked.", "properties": {"barrier for holes": {"bar": "missed, with an error in a change of 0.63 eV, where 0.5 was allowed and predicting no change gives 1.03", "least_change_taken_as_resolved": "0.65 eV"}}, "failed": {"barrier for electrons": "an error in a change of 1.63 eV, against a bar of 0.50 and 1.60 for predicting no change"}}, "known_limit": "Against 12 measured cases on GaN and SiC, ten of this method's conduction edges were within about 0.8 eV, as often high as low. MgO's was about 3 eV too low, and that of an oxide of Al and Ti 1.5 eV too high. So a change in the barrier for electrons between insulators was no better than predicting none.", "caveats": ["By our own rule, a cell is partly crystallised if its cations' strongest Bragg peak is over half a perfect crystal's. Glassy ones have 0.15 to 0.4 of it, and some lie between.", "The hybrid's gaps of these glasses can miss those of real films by about 2 eV either way. Silica's is 9.9 eV against a measured 8.9 (Afanas'ev and Stesmans, 2000), and MgO's barriers on GaN are 2.3 eV for holes and 0.1 for electrons, against a measured 1.2 and 2.8 (Supardan and colleagues, 2019)."], "quench_ps": 14.1, "partly_crystallised": false, "density_g_cm3": 4.188, "optical_permittivity_zz": 4.67, "gap_ev": {"r2scan": 3.42, "hse06": 4.64, "dielectric_dependent_pbe0": 5.058, "dielectric_dependent_pbe0_with_vibrations": 4.829}, "cations": {"Ti": {"anions_around": 5.667, "median_bond_angstrom": 1.948}, "Zr": {"anions_around": 6.357, "median_bond_angstrom": 2.124}}, "largest_force_left_ev_angstrom": 0.022, "structure_from_learned_potential": {"lattice_angstrom": [[11.089, 0.0, 0.0], [0.0, 11.089, 0.0], [0.0, 0.0, 11.089]], "sites_fractional": [["O", 0.5888, 0.6828, 0.1843], ["Ti", 0.543, 0.2828, 0.4715], ["Ti", 0.068, 0.7598, 0.4289], ["O", 0.3955, 0.7144, 0.28], ["Ti", 0.7083, 0.3736, 0.7177], ["O", 0.3904, 0.4955, 0.2531], ["O", 0.5217, 0.1225, 0.1158], ["Ti", 0.5679, 0.4929, 0.9137], ["O", 0.5014, 0.0308, 0.6497], ["O", 0.8084, 0.5315, 0.2903], ["Ti", 0.807, 0.683, 0.4163], ["O", 0.2206, 0.436, 0.3833], ["O", 0.654, 0.3614, 0.8702], ["Ti", 0.9313, 0.8388, 0.1737], ["O", 0.9681, 0.6003, 0.4806], ["O", 0.3311, 0.2971, 0.1485], ["O", 0.2887, 0.9787, 0.5383], ["O", 0.9713, 0.6811, 0.7178], ["O", 0.7384, 0.8111, 0.3339], ["Ti", 0.9214, 0.5147, 0.6105], ["O", 0.8551, 0.2528, 0.3359], ["O", 0.9503, 0.7223, 0.2953], ["Ti", 0.6542, 0.7222, 0.0405], ["O", 0.0745, 0.1389, 0.0638], ["O", 0.9038, 0.8223, 0.5079], ["O", 0.7795, 0.2234, 0.6978], ["O", 0.1761, 0.1339, 0.4293], ["Zr", 0.328, 0.3604, 0.967], ["O", 0.2445, 0.3092, 0.5843], ["O", 0.242, 0.3486, 0.7992], ["O", 0.794, 0.4114, 0.5572], ["Zr", 0.5576, 0.7777, 0.3469], ["Zr", 0.1661, 0.6618, 0.6996], ["Zr", 0.8483, 0.2222, 0.5127], ["O", 0.0959, 0.9168, 0.3827], ["O", 0.6419, 0.6337, 0.4319], ["O", 0.1828, 0.6842, 0.8793], ["O", 0.4768, 0.9337, 0.4105], ["Zr", 0.4265, 0.872, 0.6107], ["O", 0.4362, 0.1948, 0.3788], ["Ti", 0.7777, 0.3631, 0.2495], ["O", 0.5053, 0.6578, 0.981], ["O", 0.802, 0.788, 0.8297], ["O", 0.8386, 0.4798, 0.7685], ["O", 0.6494, 0.8829, 0.0156], ["O", 0.0635, 0.7823, 0.1012], ["Zr", 0.5162, 0.2863, 0.1892], ["Ti", 0.1631, 0.6523, 0.044], ["O", 0.2757, 0.0242, 0.2492], ["O", 0.5891, 0.52, 0.7067], ["Zr", 0.1048, 0.0833, 0.2536], ["Ti", 0.1466, 0.2998, 0.4447], ["O", 0.6668, 0.1611, 0.5044], ["O", 0.4209, 0.9367, 0.9286], ["Zr", 0.0486, 0.0647, 0.865], ["Zr", 0.9367, 0.5723, 0.1661], ["O", 0.1146, 0.1343, 0.7], ["Ti", 0.019, 0.2895, 0.0315], ["O", 0.0143, 0.3247, 0.5445], ["O", 0.5001, 0.4185, 0.0476], ["Zr", 0.0981, 0.995, 0.5639], ["Zr", 0.3481, 0.5789, 0.417], ["O", 0.3004, 0.7543, 0.0643], ["O", 0.0173, 0.2613, 0.8653], ["O", 0.8922, 0.0235, 0.9398], ["Zr", 0.8754, 0.6246, 0.8712], ["Ti", 0.874, 0.8309, 0.666], ["O", 0.7777, 0.6648, 0.5996], ["O", 0.6198, 0.3466, 0.3412], ["Ti", 0.417, 0.6325, 0.1332], ["O", 0.6229, 0.0921, 0.8523], ["O", 0.3916, 0.1979, 0.9164], ["Ti", 0.1135, 0.3098, 0.7111], ["Ti", 0.2275, 0.4166, 0.2111], ["O", 0.4563, 0.7128, 0.5074], ["Ti", 0.4914, 0.0819, 0.9609], ["Ti", 0.6422, 0.103, 0.6698], ["Ti", 0.2945, 0.8393, 0.9062], ["O", 0.0019, 0.5776, 0.9868], ["O", 0.8311, 0.7247, 0.0854], ["O", 0.2921, 0.5325, 0.0613], ["O", 0.0727, 0.4833, 0.6934], ["Ti", 0.35, 0.045, 0.3915], ["O", 0.5459, 0.2875, 0.6509], ["O", 0.1519, 0.373, 0.0373], ["Zr", 0.3858, 0.4076, 0.6701], ["O", 0.9121, 0.3887, 0.1276], ["O", 0.4521, 0.4301, 0.4965], ["O", 0.4157, 0.4709, 0.8421], ["O", 0.1766, 0.9482, 0.9083], ["Ti", 0.6081, 0.65, 0.6065], ["O", 0.116, 0.2789, 0.2677], ["O", 0.5774, 0.7858, 0.6843], ["O", 0.2987, 0.5626, 0.6174], ["O", 0.9508, 0.0816, 0.5083], ["O", 0.1148, 0.5551, 0.1918], ["O", 0.1964, 0.6719, 0.4011], ["O", 0.7129, 0.5832, 0.9507], ["Zr", 0.7451, 0.9555, 0.8794], ["O", 0.9505, 0.993, 0.2076], ["O", 0.3152, 0.8015, 0.7385], ["O", 0.6877, 0.3048, 0.1318], ["O", 0.9904, 0.938, 0.7212], ["O", 0.1283, 0.7993, 0.5859], ["O", 0.7486, 0.9706, 0.6869]]}, "structure_after_r2scan": {"lattice_angstrom": [[11.454, 0.285, 0.046], [0.285, 10.667, 0.093], [0.046, 0.093, 11.048]], "sites_fractional": [["O", 0.5894, 0.6805, 0.175], ["Ti", 0.5413, 0.2812, 0.4694], ["Ti", 0.0585, 0.7648, 0.4175], ["O", 0.399, 0.7089, 0.2746], ["Ti", 0.7338, 0.3774, 0.7369], ["O", 0.3957, 0.4835, 0.2539], ["O", 0.5316, 0.124, 0.1208], ["Ti", 0.5654, 0.4956, 0.9015], ["O", 0.5029, 0.0195, 0.6464], ["O", 0.8121, 0.5414, 0.2911], ["Ti", 0.8069, 0.6977, 0.409], ["O", 0.2273, 0.4315, 0.382], ["O", 0.6566, 0.3552, 0.8802], ["Ti", 0.9271, 0.8693, 0.1316], ["O", 0.9722, 0.5984, 0.4768], ["O", 0.3369, 0.2894, 0.1463], ["O", 0.2883, 0.9771, 0.5369], ["O", 0.9667, 0.6788, 0.7223], ["O", 0.7245, 0.8222, 0.3308], ["Ti", 0.928, 0.5166, 0.6097], ["O", 0.8541, 0.257, 0.3388], ["O", 0.9434, 0.7403, 0.2845], ["Ti", 0.6478, 0.7243, 0.0294], ["O", 0.0669, 0.1341, 0.0692], ["O", 0.8974, 0.8292, 0.4998], ["O", 0.7776, 0.2148, 0.7036], ["O", 0.171, 0.139, 0.4332], ["Zr", 0.3319, 0.3574, 0.9647], ["O", 0.2344, 0.3046, 0.5864], ["O", 0.2409, 0.3409, 0.8044], ["O", 0.7971, 0.4165, 0.5683], ["Zr", 0.5553, 0.7714, 0.3416], ["Zr", 0.161, 0.6605, 0.7016], ["Zr", 0.8428, 0.2246, 0.5176], ["O", 0.0949, 0.926, 0.3853], ["O", 0.6518, 0.6329, 0.4315], ["O", 0.1868, 0.6795, 0.8794], ["O", 0.4711, 0.9309, 0.4073], ["Zr", 0.4242, 0.8626, 0.6083], ["O", 0.4381, 0.1977, 0.3778], ["Ti", 0.7758, 0.3715, 0.2483], ["O", 0.5022, 0.6666, 0.9712], ["O", 0.7929, 0.7864, 0.8236], ["O", 0.8585, 0.4675, 0.7819], ["O", 0.6476, 0.8952, 0.0012], ["O", 0.0635, 0.795, 0.092], ["Zr", 0.5197, 0.2981, 0.1899], ["Ti", 0.1614, 0.6525, 0.0442], ["O", 0.2731, 0.027, 0.2523], ["O", 0.6089, 0.5128, 0.7139], ["Zr", 0.1021, 0.0828, 0.2601], ["Ti", 0.1361, 0.3087, 0.4449], ["O", 0.6703, 0.1622, 0.5059], ["O", 0.4209, 0.933, 0.9323], ["Zr", 0.0449, 0.0544, 0.8767], ["Zr", 0.9384, 0.5844, 0.1691], ["O", 0.1195, 0.1249, 0.7121], ["Ti", 0.0236, 0.2967, 0.0344], ["O", 0.0079, 0.3316, 0.5512], ["O", 0.4953, 0.433, 0.0468], ["Zr", 0.103, 0.9974, 0.5717], ["Zr", 0.3443, 0.58, 0.4145], ["O", 0.299, 0.7514, 0.0636], ["O", 0.0146, 0.2586, 0.8703], ["O", 0.9021, 0.9777, 0.9763], ["Zr", 0.875, 0.6245, 0.8804], ["Ti", 0.87, 0.8344, 0.6606], ["O", 0.7832, 0.6696, 0.5984], ["O", 0.62, 0.3525, 0.3424], ["Ti", 0.4189, 0.6236, 0.1268], ["O", 0.624, 0.093, 0.85], ["O", 0.4091, 0.195, 0.9175], ["Ti", 0.1163, 0.306, 0.7168], ["Ti", 0.2306, 0.4105, 0.209], ["O", 0.4595, 0.7024, 0.5036], ["Ti", 0.5052, 0.0703, 0.9695], ["Ti", 0.626, 0.1065, 0.6692], ["Ti", 0.3038, 0.8345, 0.9057], ["O", 0.0088, 0.5797, 0.9879], ["O", 0.8297, 0.7229, 0.0706], ["O", 0.2905, 0.5283, 0.0655], ["O", 0.0779, 0.4838, 0.695], ["Ti", 0.3475, 0.0493, 0.3908], ["O", 0.5245, 0.2681, 0.6484], ["O", 0.1588, 0.366, 0.0357], ["Zr", 0.374, 0.3929, 0.6668], ["O", 0.9106, 0.3945, 0.1264], ["O", 0.4505, 0.4321, 0.5006], ["O", 0.4182, 0.464, 0.8308], ["O", 0.183, 0.9489, 0.9091], ["Ti", 0.6202, 0.6427, 0.6041], ["O", 0.1123, 0.2858, 0.267], ["O", 0.5738, 0.7758, 0.6837], ["O", 0.2895, 0.5611, 0.6126], ["O", 0.9561, 0.0858, 0.5192], ["O", 0.1141, 0.5565, 0.1914], ["O", 0.1933, 0.6807, 0.3953], ["O", 0.7076, 0.5831, 0.942], ["Zr", 0.7576, 0.9614, 0.8745], ["O", 0.9496, 0.9985, 0.2205], ["O", 0.3133, 0.7993, 0.736], ["O", 0.6872, 0.3164, 0.1324], ["O", 0.9747, 0.9435, 0.738], ["O", 0.1125, 0.8014, 0.5863], ["O", 0.7459, 0.9673, 0.682]]}, "run_times": ["r²SCAN and HSE06 on the channel's crystal in our DFT code (4 atoms): 11 s on 16 vCPUs (Intel Xeon).", "melt, quench and vibrations of the glass with PET-MAD, 6 runs (105 atoms): 2,243 to 2,755 s each on 4 vCPUs (AMD EPYC).", "r²SCAN relaxation of the glass in our DFT code, 6 runs (105 atoms): 144 to 437 s each on 16 vCPUs (AMD EPYC, Intel Xeon).", "levels of the glass in our DFT code, once with HSE06 and twice with dielectric-dependent PBE0, 6 runs (105 atoms): 324 to 544 s each on 16 vCPUs (AMD EPYC, Intel Xeon).", "melt and quench of the insulator on the channel with PET-MAD, 10 runs (282 atoms): 797 to 4,370 s each on 16 vCPUs (AMD EPYC, Intel Xeon).", "r²SCAN relaxation of the stack in our DFT code, 10 runs (372 atoms): 378 to 1,005 s each on 16 vCPUs (AMD EPYC, Intel Xeon)."]}